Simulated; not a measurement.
{"formula": "PdTi4S8", "space_group": "C2/m", "property": "optical response and colour of a metal", "method": {"name": "r²SCAN", "program": "dft", "known_error": "In our tests on 21 metals, its reflectance near 633 nm missed the measured one by 4 percentage points in the median, but by 19 to 28 in copper, TiN and AuAl₂, and in an earlier test by 38 in VN."}, "notes": ["The spectrum is that of independent particles, without local fields or spin–orbit coupling. The free electrons' damping isn't calculated, but taken as 0.1 eV. The transitions between bands are smeared by 0.1 eV, and their lifetimes, which would smooth peaks and dips, are left out.", "A reflectance is a flat surface's at normal incidence, and the colour is that of its mirror reflection in daylight. They and ε are means over polarisations. The film is free-standing and has that mean ε, and the sunlight is AM1.5G. The sphere is far smaller than the wavelength, and a value for a range is a mean over photon energy.", "The lowest plasmon is taken as the first energy at which ε₁ rises through zero with an ε₂ under 2, or under 5 if that zero is sharp. The strongest peak of energy loss can lie far higher. Over 8 eV ε₁ often grazes zero, so the plasmon can be many eV wide, and another zero could have counted. Its energy hasn't been tested against measurement."], "values": {"unscreened_plasma_energy_of_free_electrons_eV": 1.7, "least_unscreened_plasma_energy_over_polarisations_eV": 1.3, "polarisation_of_plasmon_and_onset": "in the direction in which the crystal conducts best", "lowest_plasmon_eV": 21.04, "interband_onset_eV": null, "reflectance_percent": {"450 nm": 34, "550 nm": 35, "633 nm": 41, "650 nm": 41}, "permittivity_at_633_nm": {"ε1": 4.2, "ε2": 12}, "interband_ε2": {"0.5 eV": 24, "0.75 eV": 25, "1 eV": 22, "1.25 eV": 14, "1.5 eV": 11, "2 eV": 11, "3 eV": 7.6, "5 eV": 8.4}, "colour_CIELAB": {"L*": 66, "a*": 5, "b*": 4, "C*": 6}, "sunlight_absorbed_by_an_opaque_piece_percent": 59, "daylight_through_a_10_nm_film_percent": 42, "width_of_hyperbolic_range_eV": 0.0, "absorption_of_a_small_sphere_in_water_um2_per_um3": {"400 to 700 nm": 16, "700 to 1350 nm": 7.7}, "mean_interband_ε2_from_800_to_2500_nm": 19}, "structure": {"cell": {"a": 11.853, "b": 6.877, "c": 8.294, "beta": 134.64}, "sites": [["Pd", "2a", 0, 0, 0], ["Ti", "4h", 0, 0.2556, 0.5], ["Ti", "4i", 0.2576, 0, 0.5141], ["S", "4i", 0.0318, 0, 0.7334], ["S", "4i", 0.4628, 0, 0.2572], ["S", "8j", 0.215, 0.2494, 0.2591]], "relaxed_in": "r²SCAN", "starting_structure": "a calculated one, made by putting other elements into a structure from the Materials Project or the Crystallography Open Database and relaxing it with the learned potential PET-OMat"}, "ground_state": {"method": "r²SCAN", "program": "dft", "energy_above_hull_meV_per_atom": 0, "magnetic_order": "none"}, "notes_on_the_results": {"notes": ["The free electrons' plasma energy is 1.70 eV (2.1 at 8° from c, 1.6 nearly perpendicular to the bc plane and 1.3 along b). The plasmon is given for light polarised in the direction in which the crystal conducts best. That polarisation's ε₁ first rises through zero at 0.52 eV, but with an ε₂ of 27 that is too damped to count as a plasmon. The lowest zero that is sharp, or has little loss, is the plasmon at 21.04 eV.", "Up to 8 eV, the mean ε₂ of the transitions between bands has a local peak of 9.8 at 4.3 eV. For light polarised in the direction in which the crystal conducts best, the ε₂ of the transitions between bands is already over 1 at 0.3 eV, the lowest energy that is looked at, so no onset is given. A clear window, in which it stays under 1 just above the plasmon, is looked for only where the plasmon lies under 5 eV.", "At 633 nm, by axis, ε is −0.71 + 9.8i nearly perpendicular to the ab plane, 6.1 + 12i along b and 7.3 + 13i at 3° from a. Depending on the polarisation, the reflectance runs from 40 to 43%, a contrast of 3 points.", "The absorption of a small sphere of it in water has no strong, clear peak between 0.5 and 5 eV, but rises to 52 μm² per μm³ by 5 eV. The sphere's plasmon needs ε₁ near −3.5 and a small ε₂.", "From 5.01 eV to 6.14 eV, ε₁ is negative for one polarisation and positive for another, and that is the widest of several such stretches. But to count as hyperbolic it has to be larger in size than ε₂ in both, and no such range is 0.05 eV wide. Within that stretch it comes nearest at 5.69 eV, where ε is −1.0 + 6.3i along b and 1.0 + 6.1i perpendicular to the ab plane."]}, "run_times": {"this_property": ["r²SCAN single point with independent-particle optics (13 atoms, 256 k-points, 96 empty bands): 36 min on 16 vCPUs (AMD EPYC)."]}}